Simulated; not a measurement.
{"film": "amorphous In–Ga–Zn oxide (In:Ga:Zn = 4:1:1)", "defect": "two H in an oxygen vacancy", "method": "Plane-wave PAW DFT in VASP 6.6.1, with the potentials In_d, Ga_d_GW, Zn, O and H, at 450 eV, in a periodic amorphous cell of about 72 metal atoms, made self-consistent at the one k-point (¼, ¼, ¼). Each run begins with a rough one in PBEsol, which in a charged cell gives a BRMIX warning, as it starts from neutral atoms. Every run is a single point at a structure that r²SCAN relaxed in our DFT code, in a cell that a learned potential had quenched. A defect's structure is a minimum from a search about one site. It needn't be the lowest there, nor its charge the stable one. The cell has one defect for about 100 O, and a uniform background cancels any charge. Its O are matched to the perfect film's by the least movement, which also names any vacant site, and a distance from the defect is from the nearest of that site and its H. r²SCAN and LAK are meta-GGAs, and HSE06 is a screened hybrid. A shift is a core electron's binding energy, as XPS sees it, less its element's mean in the perfect cell. An initial-state shift has no hole, and is that of the depth of r²SCAN's 1s level, for the metals too. A shift with the hole comes from the cost in total energy of taking an electron from one atom's O 1s, In 3d, Ga 2p or Zn 2p shell and out of the cell, while the valence electrons relax, without spin, and the atoms and the other core electrons are held. That cost less the 1s level's depth is set against its mean over eight O, or two atoms of that metal, drawn at random from the perfect cell, and the difference is added to the initial-state shift. A defect's cell is aligned with the perfect one on the levels of the half of the atoms that lie furthest from the defect. The atoms described are any hydroxyl's O, the nearest metal to any H on metal and, where electrons are trapped, the nearby metal or pair of metals whose spheres gain most s electrons in r²SCAN. Beside an H, those must also match the metals that hold the electrons in our DFT code. If that leaves no O or no metal, the most changed one is added, which is that within 4 Å whose 1s level the defect moves most, up or down. In, Ga and Zn count as bonded to O within 2.65, 2.35 and 2.5 Å, and to H within 2.45, 2.2 and 2.25, and H to O within 1.3.", "film's_making": "The film is modelled by 7 cubic, periodic and stoichiometric cells of 174 atoms, with no surface and no hydrogen of their own. A learned potential cooled each from a melt, at 10 K/ps from 1,900 to 700 K, at no pressure. 1 more of this film's cells was dropped for beginning to crystallise. r²SCAN relaxed the cells to zero pressure, though a cube keeps a shear stress of about 1 GPa, and aged them: it put a vacancy (neutral, and +2) or a proton at each O, or a hydride beside each metal atom, relaxed, undid that and relaxed again, and kept any form that was over 0.04 eV lower with no O–O or metal–metal bond. A wider search can still find lower ones. A sputtered or ALD film isn't made so, and its structure may differ.", "known_errors": "An initial-state shift can have the wrong sign beside a defect: in our first 450 or so defects, r²SCAN's hole added 0.4 to 1.0 eV at a hydroxyl, and took 0.3 to 1.0 eV from a metal with trapped electrons, 0.2 ± 0.1 from a hydride's metal and 0.1 ± 0.2 from an O beside a vacancy. Beside a charged defect that was alone, with no free carriers, the shifts would be roughly 0.2 eV higher for each positive charge and lower for each negative one, which can be 100% of them, and that isn't added. The few drawn atoms leave the zero of the shifts with a hole unsure by about 0.04 eV, or 8% of a shift of 0.5 eV. In five defects' cells, a cutoff of 600 eV or four k-points moved r²SCAN's shifts by at most 0.01 eV, or 2% of their mean size. Between gases, such shifts were within about 5% of those of PySCF with all electrons, though each metal had only two or three gases. No larger cell was tried, and no second code has repeated a film.", "lab_check": "Against hydroxyls' measured O 1s shifts in eight crystalline hydroxides and oxyhydroxides, r²SCAN's were 14% (0.16 eV) off on average, mostly too small, which passes our bar of 25%. LAK's and HSE06's were 12% off. In amorphous InGaZnO₄, ZnGa₂O₄ and ZnAl₂O₄, seven separations of O 1s from a metal's line, less the same in that metal's own oxide, were 92% (0.23 eV) off in r²SCAN, which misses that bar, though the sources themselves scatter by 0.1 to 0.3 eV. The shifts of metal–metal bonds in GaSe and InSe had the right sign and were 33% too small, but are too few for a test. No shift at a vacancy or a hydride was checked.", "series": "XPS shifts: pairs of H in oxygen vacancies in amorphous In–Ga–Zn oxide (In:Ga:Zn = 4:1:1)", "cell": {"name": "cell 3, site 166", "atoms_with_no_defect": "In48 Ga12 Zn12 O102", "side_Å": 13.18, "film's_density_g/cm³": 6.37}, "charge": "+2", "hydrogen_is": "one H on metal and a hydroxyl", "metals_about_the_vacant_site_in_the_perfect_film": "In2GaZn", "atoms_within_4_Å_of_the_defect_or_described_below,_by_their_numbers_in_this_cell,_xyz_in_Å": "the vacant site: -0.17 0.24 -0.39; H 173: 0.00 0.00 0.00; H 174: -0.64 -3.31 -1.90; O 86: -0.39 -2.94 -1.00; In 20: -0.40 -0.85 -1.53; O 164: -1.08 -3.40 -3.44; In 6: 1.93 1.10 0.57; Ga 59: -1.55 -3.66 0.26; Ga 54: -0.56 2.16 -1.73; O 118: 1.12 2.20 -0.95; O 81: -2.45 -0.87 -1.04; Zn 69: -2.35 -0.64 1.04; O 108: -1.05 0.00 2.45; O 78: 1.80 -0.59 1.92; O 91: -0.75 0.78 -2.99; O 170: -2.15 2.18 -0.82; In 24: 0.92 -3.24 -4.26; O 139: 2.83 -0.46 -0.61; O 92: 1.23 -1.16 -2.77; O 83: -3.29 -3.74 -0.47; O 113: 1.58 -4.99 -3.24; O 162: -1.38 -5.45 0.34; In 8: 0.22 -1.80 2.65; Zn 60: -3.68 -2.24 -1.66; In 47: -2.20 -5.07 -4.13; Zn 64: -1.76 -2.24 -4.89; O 121: -1.68 -2.48 1.68; O 112: 1.39 2.15 2.32; O 129: -1.03 -6.53 -3.25; In 13: 2.75 -2.12 0.74; Ga 55: 0.77 -6.56 -2.82; In 29: -3.03 -6.03 -0.84; In 42: -3.76 0.84 -1.41; In 27: -0.67 2.60 2.65; O 124: 0.00 -1.41 -5.17; O 109: 1.22 -3.32 1.61; Ga 50: 2.93 -1.65 -2.16; O 130: -3.93 0.48 0.83; O 157: -3.66 -5.71 -2.80", "atoms": [{"line": "O 1s of atom 86", "is": "a hydroxyl's O", "neighbours_(and_how_many_O_each_metal_has)": "Ga at 1.85 Å (4 O), In at 2.16 Å (4 O); H at 1.007 Å", "from_the_defect_Å": 1.01, "in_the_perfect_film": "Ga at 1.83 Å (4 O), In at 2.06 Å (6 O), In at 2.16 Å (5 O)", "moved_from_there_Å": 0.74, "initial-state_shift_in_r²SCAN_eV": 0.57, "of_which_the_change_from_the_perfect_film_eV": 0.98, "shift_with_the_hole_eV": {"r²SCAN": 1.37, "LAK": 1.48, "HSE06": 1.39}}, {"line": "In 3d of atom 20", "is": "the nearest metal to an H on metal", "neighbours": "O at 2.07, 2.11, 2.16 and 2.21 Å; H at 1.80 Å; nearest metal Ga at 3.03 Å", "from_the_defect_Å": 1.6, "in_the_perfect_film": "O at 2.06, 2.10, 2.12, 2.20, 2.27 and 2.34 Å; nearest metal Ga at 3.07 Å", "moved_from_there_Å": 0.68, "initial-state_shift_in_r²SCAN_eV": 0.24, "of_which_the_change_from_the_perfect_film_eV": 0.65, "shift_with_the_hole_eV": {"r²SCAN": 0.06, "LAK": 0.05, "HSE06": 0.07}}], "other_atoms_within_4_Å": {"columns": "the atom (and its neighbours), its distance from the defect in Å, its initial-state shift in r²SCAN, and the change in that from the perfect film, in eV", "rows": ["O 164 (In2Zn, was In3Zn) 1.61 0.02 -0.33", "In 6 (5 O and 1 H, was 6 O) 2.29 0.11 0.26", "Ga 59 (4 O) 2.37 0.17 0.36", "Ga 54 (4 O, was 5 O) 2.37 0.01 0.13", "O 118 (In2Ga) 2.40 0.38 0.31", "O 81 (In2Zn2) 2.63 0.31 0.40", "Zn 69 (4 O, was 5 O) 2.65 0.59 0.52", "O 108 (In2GaZn) 2.67 0.58 0.02", "O 78 (In3Zn) 2.70 0.27 0.11", "O 91 (In3Ga) 2.71 0.25 0.34", "O 170 (In2Ga, was In2GaZn) 2.81 0.23 -0.04", "In 24 (6 O) 2.83 0.00 -0.15", "O 139 (In3Ga) 2.94 0.02 0.04", "O 92 (In3Ga) 2.97 -0.04 0.07", "O 83 (In2GaZn) 3.04 0.17 -0.02", "O 113 (In2Ga) 3.09 -0.40 -0.22", "O 162 (In2Ga) 3.19 -0.06 -0.09", "In 8 (5 O) 3.21 0.65 0.46", "Zn 60 (4 O) 3.24 0.09 0.10", "In 47 (5 O) 3.24 0.13 -0.42", "Zn 64 (4 O) 3.37 0.24 -0.02", "O 121 (In2GaZn, was In2Ga) 3.44 0.99 0.97", "O 112 (In3Zn) 3.45 0.36 0.23", "O 129 (In2Ga) 3.51 0.01 -0.30", "In 13 (5 O) 3.55 0.06 -0.01", "Ga 55 (4 O) 3.66 -0.50 -0.38", "In 29 (5 O) 3.77 0.09 -0.19", "In 42 (6 O) 3.78 -0.03 0.05", "In 27 (6 O) 3.78 0.43 0.14", "O 124 (In3Zn) 3.83 0.08 0.00", "O 109 (In3) 3.88 0.13 0.62", "Ga 50 (5 O) 3.94 -0.10 -0.03", "O 130 (In3Zn) 3.96 0.20 0.24", "O 157 (In3Zn) 3.97 -0.20 -0.24"]}, "initial-state_shifts_in_r²SCAN_of_the_cell's_100_O_other_than_a_hydroxyl's": {"mean_change_from_the_perfect_film_of_the_19_within_4_Å_eV": 0.11, "greatest_eV": {"here": 0.99, "at_the_same_sites_in_the_perfect_film": 0.9}, "number_over_+0.8_eV": {"here": 2, "at_the_same_sites_in_the_perfect_film": 2}}, "rough_addition_to_the_shifts_beside_the_defect_if_it_were_alone,_with_no_background_or_free_carriers,_as_a_point_charge_in_the_film's_calculated_static_permittivity_eV": 0.37, "mean_seconds_for_one_hole_on_16_vCPUs,_with_the_last_two_starting_from_r²SCAN's_orbitals": {"the start in PBEsol": 240, "r²SCAN": 379, "LAK": 457, "HSE06": 1904}, "run_times": ["r²SCAN ground state, with core levels and field gradients, in VASP, 2 runs (174 to 175 atoms): 548 to 561 s each on 16 vCPUs (AMD EPYC, Intel Xeon).", "single points with a core hole in r²SCAN, then LAK, then HSE06, in VASP, 2 runs (175 atoms): 2,975 to 2,990 s each on 16 vCPUs (AMD EPYC, Intel Xeon).", "LAK ground state, with core levels and field gradients, in VASP (175 atoms): 778 s on 16 vCPUs (AMD EPYC).", "HSE06 ground state, with core levels and field gradients, in VASP (175 atoms): 3,778 s on 16 vCPUs (AMD EPYC)."]}